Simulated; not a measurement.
{"formula": "Mg4Pt2GaAl", "space_group": "P-6m2", "property": "plasma frequency and Fermi velocity", "method": {"name": "r²SCAN", "program": "The DFT code and BoltzTraP2 26.3.1", "known_error": "In our tests on 28 metals, its plasma frequencies missed the measured ones by 13% in the median and were mostly too high, most of all in the magnets Fe and FeSn, at 1.7 and 2.6 times the measured."}, "notes": ["BoltzTraP2 interpolated the bands from 135 irreducible k-points. The sums over the Fermi surface are at 300 K, without spin–orbit coupling. The plasma frequency is Drude's, unscreened. All electrons are taken to have one mean free path λ, which isn't calculated. Correlations that make electrons heavier are left out."], "structure": {"cell": {"a": 4.354, "c": 8.624}, "sites": [["Mg", "2g", 0, 0, 0.332], ["Mg", "2h", "1/3", "2/3", 0.1676], ["Pt", "1a", 0, 0, 0], ["Pt", "1d", "1/3", "2/3", 0.5], ["Ga", "1e", "2/3", "1/3", 0], ["Al", "1f", "2/3", "1/3", 0.5]], "relaxed_in": "r²SCAN", "starting_structure": "a calculated one from the Open Quantum Materials Database"}, "values": {"plasma_frequency_eV": 5.17, "rms_fermi_velocity_1e5_m_per_s": 8.09, "resistivity_times_mean_free_path_1e-16_ohm_m2": 16.5, "lowest_plasma_frequency_eV": 2.82, "highest_plasma_frequency_eV": 6.01, "resistivity_times_mean_free_path_along_best_axis_1e-16_ohm_m2": 13.0, "resistivity_times_mean_free_path_along_worst_axis_1e-16_ohm_m2": 35.9}, "ground_state": {"method": "r²SCAN", "program": "dft", "energy_above_hull_meV_per_atom": 0, "magnetic_order": "none"}, "notes_on_the_results": {"notes": ["The plasma frequency is 6.01 eV in the ab plane and 2.82 along c, with a root mean square of 5.17. On their own k-mesh, these sums have 0.28 states per eV and atom at the Fermi level.", "The resistivity times λ is 13.0 × 10⁻¹⁶ Ω m² in the ab plane and 35.9 along c, with a harmonic mean of 16.5."]}, "run_times": {"this_property": ["r²SCAN single point with band energies, 2 runs (8 atoms, 405 k-points): 19 s (bands at 64 k-points) and 26 s (bands at 135 k-points) on 4 vCPUs (AMD EPYC).", "r²SCAN single point with band energies (8 atoms, 405 k-points, bands at 320 k-points): 16 s on 16 vCPUs (AMD EPYC).", "BoltzTraP2, band interpolation and Boltzmann transport, 2 runs (8 atoms, 6 bands): 13 s (64 irreducible k-points) and 14 s (135 irreducible k-points) on 4 vCPUs (AMD EPYC).", "Together these used 9.1 vCPU-minutes."]}}